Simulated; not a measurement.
{"formula": "Co2CrGe", "space_group": "P4/mmm", "property": "Bader charges", "method": {"name": "r²SCAN, with Bader's analysis of the density", "program": "our DFT code", "known_error": "In our tests on over 100 crystals, our DFT code's and VASP's mean charges of an element differed by 0.01 e in the median, and by about 0.3 e at most, in perchlorates, where our DFT code's match a calculation with all the electrons."}, "notes": ["A Bader charge is not an oxidation state: in a salt it's usually smaller, and in an alloy it also counts how the atoms share the space.", "Our own script averages the atoms' charges, and gives any maximum of the density on a bond between two like atoms of a non-metal or metalloid to those atoms.", "Electrons between the atoms, as in an electride, count as an atom's unless the density has a maximum there.", "The remaining notes are on the crystal's structure and ground state.", "r²SCAN puts the magnetic metals Cr, Fe and Co too low in energy beside many of their compounds, so one that has been made can seem unstable, most of all where that element is among its competing phases.", "r²SCAN can give a metal moments that are too large, or that the real one lacks, and can choose the wrong order."], "structure": {"cell": {"a": 3.954, "c": 2.958}, "sites": [["Co", "2e", 0, 0.5, 0.5], ["Cr", "1a", 0, 0, 0], ["Ge", "1c", 0.5, 0.5, 0]], "relaxed_in": "r²SCAN", "starting_structure": "a calculated one from the Open Quantum Materials Database"}, "values": {"mean_charges_e": {"Co": -0.34, "Cr": 0.72, "Ge": -0.04}, "mean_basin_volumes_Å3": {"Co": 11.6, "Cr": 9.9, "Ge": 13.1}}, "ground_state": {"method": "r²SCAN", "program": "our DFT code", "energy_above_hull_meV_per_atom": 86, "magnetic_order": "ferromagnetic"}, "notes_on_the_results": {"notes": ["The remaining notes are on the crystal's structure and ground state.", "The crystal lies 86 meV per atom above another structure of this formula, one from the Materials Project in space group Fm-3m."]}, "run_times": {"this_property": ["Our DFT code, r²SCAN single point with Bader charges (4 atoms, 4,320 k-points, spin-polarised): 3.1 min on 4 vCPUs (Intel Xeon)."]}}